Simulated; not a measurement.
{"formula": "SrCu3Ga", "space_group": "Imma", "property": "Bader charges", "method": {"name": "r²SCAN, with Bader's analysis of the density", "program": "our DFT code", "known_error": "In our tests on over 100 crystals, our DFT code's and VASP's mean charges of an element differed by 0.01 e in the median, and by about 0.3 e at most, in perchlorates, where our DFT code's match a calculation with all the electrons."}, "notes": ["Sites are numbered by element in the order of the structure's list, and are given only where an element's atoms differ by 0.05 e or more.", "A Bader charge is not an oxidation state: in a salt it's usually smaller, and in an alloy it also counts how the atoms share the space.", "Our own script averages the atoms' charges, and gives any maximum of the density on a bond between two like atoms of a non-metal or metalloid to those atoms.", "Electrons between the atoms, as in an electride, count as an atom's unless the density has a maximum there."], "values": {"mean_charges_e": {"Sr": 1.39, "Cu": -0.37, "Ga": -0.27}, "charges_of_unlike_sites_e": {"Cu1": -0.29, "Cu2": -0.41}, "mean_basin_volumes_Å3": {"Sr": 20.0, "Cu": 17.8, "Ga": 21.3}}, "structure": {"cell": {"a": 5.2, "b": 8.992, "c": 8.097}, "sites": [["Sr", "4e", 0, 0.25, 0.4409], ["Cu", "4e", 0, 0.25, 0.8438], ["Cu", "8g", 0.25, 0.5367, 0.25], ["Ga", "4a", 0, 0, 0]], "relaxed_in": "r²SCAN", "starting_structure": "a calculated one from the Alexandria database"}, "ground_state": {"method": "r²SCAN", "program": "our DFT code", "energy_above_hull_meV_per_atom": 68, "magnetic_order": "none"}, "run_times": {"this_property": ["Our DFT code, r²SCAN single point with Bader charges (10 atoms, 500 k-points): 49 s on 4 vCPUs (Intel Xeon)."]}}